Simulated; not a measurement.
{"fragment": "MoOCl3", "formula": "MoOCl3", "covered_by": "O*, 12 in the cell, or 10.7 a nm²", "face": "Mo(110)", "about": "Part of a network of reactions for the thermal atomic layer deposition of Mo on itself. The slab was cut from the crystal at rev-vdW-DF2's lattice (a = 3.149 Å), and is 6.7 Å thick, with its lowest 50% of atoms held. In rev-vdW-DF2's tests of this slab with Cl, CO and an adatom, a finer k-mesh than the energies' moved an energy of adsorption by up to 0.03 eV (1.5%), a wider cell (where the site was the same) by 0.02 eV (0.8%), and more held layers by 0.02 eV (0.9%), where the percentages are of those energies' mean size. ", "method": "Plane-wave PAW DFT in our DFT code. rev-vdW-DF2 made the structures and vibrations, from starts that learned potentials proposed, and r²SCAN+rVV10, optB88-vdW and RPBE are single points on those structures. optB88-vdW is close kin to rev-vdW-DF2, so their agreement shows little. RPBE has no dispersion, so it binds large fragments too weakly, to the slab and to each other. A star marks what is adsorbed. Energies are electronic, with no zero-point energy unless they say so. PET-MAD ran with D3 dispersion. The slab is Mo64, with its lowest 32 atoms held, in a cell of 1.12 nm² by 25 Å, with a dipole correction. Its k-mesh is 2×2 shifted for structures and 3×3 for energies, which are extrapolated from a Gaussian smearing of 0.2 eV. Each energy had a search for lower electronic states. rev-vdW-DF2's also tested for a magnet, and the other methods have spin only where it found one. In a bond or a structure the slab's atoms are marked (s) and the layer's (l), and z is from the slab's highest atom under the layer alone. Atoms count as bonded within 1.22 times the sum of their covalent radii plus 0.1 Å, and hollows of different stacking aren't told apart. Wavenumbers are with the slab held still, so by the reduced mass the stretch of a bond to one of its atoms is too low, by up to about half where that atom is much the lighter. The layer is held still too, so the stretch of a heavy atom's bond to one of its light atoms can be several times too low. The layer's copies are spectators, and whatever the equation names is added to them. Every structure has that same count, which stay whole on the slab but are arranged anew, and its energy is taken against the layer alone, as its own search arranged it, which needn't be the lowest way. What is added can squeeze the spectators into the rest of a small cell, which can cost more than on a wide face at this coverage. Only a metal atom that is added, bare or in a complex, may bond to spectators, and not if one of its ligands is their like. Any other bond to one counts as another species, and so as another step. Whether such a layer would form, or last at a process's temperature, isn't tested here.", "the_layer_alone_in_rev-vdW-DF2": {"copies_by_their_bonds": {"O to 3 Mo": 11, "O to 4 Mo": 1}}, "known_errors": ["Against 9 binding energies of H, O and small molecules on Ru, Rh and Ir, derived from measurements, the mean absolute error was 0.33 eV (29% of the mean size) in rev-vdW-DF2, 0.49 (43%) in r²SCAN+rVV10, 0.33 (29%) in optB88-vdW and 0.29 (25%) in RPBE. In rev-vdW-DF2, all of them were too strong. RPBE's error is mostly that of NH₃ and two alkanes, which it binds too weakly or not at all. In rev-vdW-DF2, 7 differences between them of over 0.2 eV (0.61 on average) were 25% off, and 100% had the right sign. So rev-vdW-DF2 missed our pass mark (0.2 eV and 25%, with differences under 50% off and 85% right in sign). Trends between faces are barely tested. No measured case had a halogen, a precursor or a large ligand, or was on Mo or a compound.", "In all 26 whole reactions that were checked against tabulated enthalpies (of metal halides, carbonyls and RuO₄), all four methods put the way from the gaseous precursor to the film too far uphill, by a mean 1.6 to 1.9 eV a molecule (47% to 57% of the mean size). Their spread doesn't show this error, and how it's shared among the steps is unknown.", "That check is of clean faces. Among spectators only two values were checked, water's binding among O on Ru and CO's barrier to burning among O on Rh (with 0.44 of a layer, against the measured 0.5), and the mean absolute error was 0.18 eV (20% of the mean size) in rev-vdW-DF2, 0.33 (37%) in r²SCAN+rVV10, 0.18 (21%) in optB88-vdW and 0.27 (30%) in RPBE. These are too few for a pass.", "A lower arrangement may exist. A fragment that is no step's reactant has seldom had such a start.", "Of 161 random states and tops on covered faces, a search twice as long from another seed found one lower by over 0.1 eV for 29 (18%), by 1.12 eV at most, and only a higher one for 25. It found one for 1 of the 2 that had none.", "In 14 random cases with no spin in the narrower cells, VASP's r²SCAN+rVV10 gave the saddles' heights over their two ends within 0.008 eV of this program's on average (1.0% of their mean size), and 0.04 eV at worst."], "search": "The learned potential PET-MAD relaxed 56 starts, and then 32 changes to the lowest. The starts brought the free molecule down onto the layer or into a hole in it, or took its poses from the clean face, so a lower form may lie behind a barrier. Some were set aside, as it bonded to a spectator (33 starts); it broke up (1 start). Another learned potential relaxed the lowest again. DFT relaxed 6 of the proposed structures. The given state is from one that was taken from the path of a step.", "reaction": "MoOCl3(g) → MoOCl3*", "its_energy_eV": {"covered": {"rev-vdW-DF2": -3.18, "r²SCAN+rVV10": -3.55, "optB88-vdW": -3.02, "RPBE": -0.79, "range": "2.76 eV, 105% of their mean size (0.53 eV without RPBE)", "signs": "agree"}, "clean": {"rev-vdW-DF2": -5.36, "r²SCAN+rVV10": -5.81, "optB88-vdW": -5.28, "RPBE": -3.18}}, "rise_from_the_clean_face_eV": {"rev-vdW-DF2": 2.19, "r²SCAN+rVV10": 2.27, "optB88-vdW": 2.26, "RPBE": 2.38, "range": "0.19 eV, 8% of their mean size (0.08 eV without RPBE)", "signs": "agree"}, "entrance": "PET-MAD pressed the molecule through the layer onto the slab and lifted it off in several ways, and DFT relaxed only the highest point of the lowest one or two, with the height of its centre held and springs that keep its bonds from stretching far, which can raise it. A point whose layer then moved by over 0.8 Å is passed over, so the easiest way in may be lower. It lay 2.7 Å from the slab, and at -0.32 eV against the free molecule in rev-vdW-DF2. So no clear barrier over the gas was seen, but the potential may hide one further in. In rev-vdW-DF2 it takes 0.6 eV/Å to hold it there, so it's on a steep slope, and the top lies elsewhere.", "in_rev-vdW-DF2": {"bonded": "Mo to 4 Mo; Cl to 3 Mo; Cl to 2 Mo; O to 3 Mo", "bonded_on_the_clean_face": "Mo to 4 Mo; Cl to 3 Mo; Cl to 2 Mo (×2); O to 3 Mo", "bonds_to_the_slab_Å": {"Mo1–Mo(s)": [2.61, 2.69, 2.71, 3.07], "Cl2–Mo(s)": [2.53, 2.54, 2.71], "Cl4–Mo(s)": [2.61, 2.92], "O5–Mo(s)": [2.07, 2.1, 2.5]}, "own_bonds_Å": {"Mo1–Cl2": 2.95, "Mo1–Cl3": 2.27, "Mo1–Cl4": 2.4, "Mo1–O5": 2.0}, "bader_charge_e": -1.25, "bader_charges_e": {"Mo1": 1.14, "Cl2": -0.47, "Cl3": -0.44, "Cl4": -0.45, "O5": -1.04}, "work_function_eV": {"the_layer_alone": 5.94, "with_it": 6.08}, "wavenumbers_cm-1": "51 79 97 112 159 169 171 185 194 240 308 360 395 412 534", "to_the_nearest_spectators_Å": ["Cl4–O(l) 2.85", "Cl2–O(l) 2.89", "Cl4–O(l) 2.98"], "structure_Å": "Mo1 0.00 0.00 1.90; Cl2 -1.30 2.64 1.88; Cl3 -1.18 0.07 3.83; Cl4 0.28 -2.37 2.18; O5 1.89 0.22 1.30; Mo(s) -1.68 0.95 0.03; Mo(s) -0.89 -1.55 0.00; Mo(s) 1.02 1.31 -0.23; Mo(s) 1.86 -1.28 -0.17; Mo(s) -2.64 3.64 -0.01; Mo(s) 0.09 3.80 -0.13; Mo(s) 0.02 -4.11 -0.16; Mo(s) 3.72 1.20 -0.10; O(l) -2.35 -2.41 1.10; O(l) -4.08 2.75 1.11; O(l) 1.34 -4.93 1.07"}, "doubts": ["Some of these results are doubtful; see the notes after them."], "notes_on_the_results": {"doubts": ["In rev-vdW-DF2 1 of 6 starts of MoOCl3* didn't stay as they were. The lowest of those became MoOCl2* + Cl*, 0.58 eV above the given state, which may be short-lived.", "On PET-MAD 14 of 56 starts of MoOCl3* broke up, so it may split where it reaches the slab, as most of those starts put it in a ready hole in the layer. Its state is only the lowest that stayed whole.", "In MoOCl3* one Mo–Cl bond is 2.95 Å, against another's 2.27, so that ligand has nearly left.", "In rev-vdW-DF2 1 of 5 starts of MoOCl3* on the clean face didn't stay as they were. The lowest of those became MoOCl2* + Cl*, 0.23 eV below the given state, which may be short-lived.", "On PET-MAD 60 of 64 starts of MoOCl3* on the clean face broke up, so it may split as it lands. Its state is only the lowest that stayed whole."]}, "run_times": ["a search for a fragment's layers with the learned potential PET-MAD (89 atoms): 1,288 s on 16 vCPUs (AMD EPYC).", "anneals by molecular dynamics, and relaxations with a learned potential, and not DFT (76 atoms): 125 s on one shared H100.", "relaxations with a learned potential, and not DFT, 2 runs (76 to 81 atoms): 1 to 2 s each on one shared H100.", "rev-vdW-DF2 relaxation of a slab in our DFT code, 11 runs (76 to 81 atoms): 40 to 457 s each on 16 vCPUs (AMD EPYC, Intel Xeon).", "rev-vdW-DF2 single point on a slab in our DFT code, with a search for lower electronic states, 7 runs (76 to 81 atoms): 20 to 788 s each on 16 vCPUs (AMD EPYC, Intel Xeon).", "a search for a fragment's poses with the learned potential PET-MAD (69 atoms): 358 s on 16 vCPUs (AMD EPYC).", "a search for a fragment's poses among spectators with the learned potential PET-MAD (81 atoms): 559 s on 16 vCPUs (AMD EPYC).", "r²SCAN+rVV10 single point on a slab in our DFT code, with a search for lower electronic states, 4 runs (76 to 81 atoms): 150 to 1,378 s each on 16 vCPUs (AMD EPYC, Intel Xeon).", "optB88-vdW single point on a slab in our DFT code, with a search for lower electronic states, 4 runs (76 to 81 atoms): 45 to 974 s each on 16 vCPUs (AMD EPYC, Intel Xeon).", "RPBE single point on a slab in our DFT code, with a search for lower electronic states, 4 runs (76 to 81 atoms): 34 to 692 s each on 16 vCPUs (AMD EPYC, Intel Xeon).", "rev-vdW-DF2 force constants of an adsorbate by finite differences in our DFT code (81 atoms): 698 s on 16 vCPUs (Intel Xeon).", "rev-vdW-DF2 relaxation with a molecule's height held in our DFT code, with the learned potential PET-MAD choosing the steps, 2 runs (81 atoms): 448 to 775 s each on 16 vCPUs (Intel Xeon)."]}